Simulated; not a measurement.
{"formula": "LiPbGaF6", "space_group": "P312", "property": "band gap", "method": {"name": "HSE06, without phonons or spin–orbit coupling, but for the values that name the coupling", "program": "dft", "known_error": "In our tests on ten halides of Tl or Pb, HSE06 without spin–orbit coupling missed the measured gap by 0.3 eV on average, either way."}, "notes": ["HSE06's band edges were sought on its k-mesh, at points where the ground state's bands lie at or near their edges, and where its own levels pointed to a narrower gap. So a place that symmetry doesn't fix is usually taken from those bands, and is only rough.", "The change that spin–orbit coupling makes to the gap is from HSE06 made self-consistent with it.", "In our tests on five halides of Tl or Pb, HSE06's gap with the coupling was 0.4 to 1.0 eV narrower than the measured one.", "Coordinates of k are in the reciprocal axes of the conventional cell."], "values": {"band_gap_eV": 6.46, "gap_type": "indirect", "valence_top_at": "near k = (0.33, 0.33, 0.2)", "conduction_bottom_at": "A", "least_direct_gap_eV": 6.69, "least_direct_gap_at": "A", "band_gap_with_spin_orbit_eV": 5.81, "gap_type_with_spin_orbit": "direct, or nearly so", "least_direct_gap_with_spin_orbit_eV": 5.81}, "structure": {"cell": {"a": 5.169, "c": 5.252}, "sites": [["Li", "1a", 0, 0, 0], ["Pb", "1d", "1/3", "2/3", 0.5], ["Ga", "1e", "2/3", "1/3", 0], ["F", "6l", 0.3507, 0.0481, 0.7949]], "relaxed_in": "r²SCAN", "starting_structure": "a calculated one from the Alexandria database"}, "ground_state": {"method": "r²SCAN", "program": "dft", "energy_above_hull_meV_per_atom": 0, "band_gap_eV": 5.52, "band_gap_with_spin_orbit_eV": 4.87, "magnetic_order": "none"}, "run_times": {"this_property": ["HSE06 single point with band energies, 2 runs (9 atoms, 4×4×4 k-mesh): 12 s (bands at 2 k-points) and 13 s (bands at 3 k-points) on 16 vCPUs (AMD EPYC).", "HSE06+SOC single point with band energies (9 atoms, 4×4×4 k-mesh, bands at 3 k-points): 97 s on 16 vCPUs (AMD EPYC).", "Together these used 33 vCPU-minutes."]}}